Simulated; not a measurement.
{"formula": "CaRe2O8", "space_group": "P-3m1", "property": "effective masses", "method": {"name": "r²SCAN+rVV10 without spin–orbit coupling or phonons, as the bare bands' conductivity masses, averaged over each edge's carriers at 300 K", "program": "The DFT code and BoltzTraP2 26.3.1", "known_error": "We have no test on bands as narrow as its holes', whose masses depend strongly on the functional, and whose real carriers often hop as small polarons, while in our tests the electrons' masses of 12 semiconductors were 8% off HSE06's."}, "notes": ["A carrier's mass is the harmonic mean over directions.", "The distance to the next band is the least at one k-point, among the states within 0.1 eV of the edge.", "Coordinates of k are in the reciprocal axes of the conventional cell.", "The remaining notes are on the crystal's structure and ground state.", "The gap in r²SCAN+rVV10 is typically 20 to 30% too narrow, by our tests."], "caution": "The crystal's structure or ground state is in some doubt; see the notes after the results.", "structure": {"cell": {"a": 6.332, "c": 4.891}, "sites": [["Ca", "1a", 0, 0, 0], ["Re", "2d", "1/3", "2/3", 0.3481], ["O", "2d", "1/3", "2/3", 0.6976], ["O", "6i", 0.1827, 0.8173, 0.2418]], "relaxed_in": "r²SCAN+rVV10", "starting_structure": "a calculated one, made by putting other elements into a structure from the Materials Project or the Crystallography Open Database and relaxing it with the learned potential PET-OMat"}, "values": {"electron_mass_mₑ": 2.1, "electron_masses_by_direction_mₑ": {"in the ab plane": 1.9, "along c": 2.6}, "electron_density_of_states_mass_mₑ": 3.2, "effective_density_of_conduction_states_at_300_K_per_cm3": 1.5e+20, "conduction_bottom_at": "A", "distance_to_the_next_conduction_band_eV": 0.0, "hole_mass_mₑ": 4.9, "hole_masses_by_direction_mₑ": {"in the ab plane": 6.4, "along c": 3.3}, "hole_density_of_states_mass_mₑ": 13, "effective_density_of_valence_states_at_300_K_per_cm3": 1.2e+21, "valence_top_at": "near k = (0, 0.31, 0.42)", "distance_to_the_next_valence_band_eV": 0.0}, "ground_state": {"method": "r²SCAN+rVV10", "program": "dft", "energy_above_hull_meV_per_atom": 0, "magnetic_order": "none"}, "notes_on_the_results": {"notes": ["Two bands meet at the conduction bottom, to within 5 meV.", "The remaining notes are on the crystal's structure and ground state.", "The crystal's relaxation moved far from the starting structure."]}, "run_times": {"this_property": ["r²SCAN+rVV10 single point with band energies, 2 runs (11 atoms, 80 k-points): 9 s (bands at 1 k-point) and 17 s (bands at 53 k-points) on 4 vCPUs (Intel Xeon).", "r²SCAN+rVV10 single point with band energies, 3 runs (11 atoms, 80 k-points): from 5 s (bands at 235 k-points) to 10 s (bands at 320 k-points) on 16 vCPUs, summing to 20 s.", "BoltzTraP2, band interpolation and Boltzmann transport (11 atoms, 11 bands, 252 irreducible k-points): 8 s on 4 vCPUs (AMD EPYC).", "Together these used 7.6 vCPU-minutes."]}}